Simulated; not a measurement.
{"formula": "Ba2UCu2As4", "space_group": "C2/m", "property": "relaxed structure and formation energy", "method": {"name": "r²SCAN+rVV10", "program": "dft", "known_error": "On compounds of Pa to Cm in our tests, with or without rVV10, it missed over 50 measured formation enthalpies by 0.07 to 0.08 eV per atom and 147 volumes by 2.2% on average. Its competing phases and elements may have used any of our builds. Put on one zero, their energies agreed within 0.13 meV per atom in nine of ten, but about one magnetic run in fifty ended in another state."}, "notes": ["A learned potential took the relaxation's first steps, and DFT finished it. No distortion of lower symmetry was looked for, except any that an order of spins or orbitals brings, so the crystal may be unstable against one.", "The values with spin–orbit coupling rest on a further run, with no atom moved and the spins started along c. All the others leave it out. With Pa to Cm we haven't tested the coupling's effect on the formation energy against measurement, and it can differ much between functionals and between programs.", "The hull is built from a list of measured and predicted phases of these elements, in the same method. Most of those were relaxed by a learned potential and then loosely by DFT, which in a few left the potential's cell as it was.", "In our tests the cohesive energies of 22 transition metals missed by 0.4 eV per atom on average, and a compound carries its elements' errors in proportion.", "In our tests the cohesive energies of Th to Cm missed by up to 1 eV per atom.", "The states at the Fermi level are averaged over about 0.1 eV.", "A label such as As1 counts that element's sites, in the structure's order.", "Our list of phases has no other structure of this formula, so none was compared.", "A partly filled 5f shell has several states in r²SCAN, and a calculation can end in one that is up to 0.1 eV per atom above the lowest, with another gap and another ranking of the magnetic orders. In our tests, r²SCAN's volumes for metals with moments on uranium ran from 4% too small to 7% too large.", "The moments on uranium are the spins alone, without the orbital moment, which opposes the spin and is usually as large or larger. The real moments on uranium, and their order, may be quite different, and in many such metals they vanish.", "Uranium has no stable isotope, so this crystal is radioactive.", "DFT can miss strong correlation in the 5f bands of uranium, so the real states at the Fermi level may be quite different.", "r²SCAN+rVV10 can give a metal moments that are too large, or that the real one lacks, and can choose the wrong order."], "values": {"formation_energy_eV_per_atom": -0.908, "energy_above_hull_meV_per_atom": 2, "cohesive_energy_eV_per_atom": 4.35, "band_gap_eV": 0.0, "states_at_fermi_level_per_eV_per_atom": 0.58, "unenhanced_sommerfeld_coefficient_mJ_per_K2_per_mol_of_atoms": 1.36, "density_g_per_cm3": 7.0, "volume_Å3_per_atom": 24.74, "magnetic_order": "antiferromagnetic", "kind_of_order_is_decided_in_this_method": true, "net_moment_μB_per_formula_unit": 0.0, "formation_energy_with_spin_orbit_eV_per_atom": -0.917, "band_gap_with_spin_orbit_eV": 0.0, "states_at_fermi_level_with_spin_orbit_per_eV_per_atom": 0.61, "dimensions_of_bonding": 3, "is_polar": false, "nearest_neighbours_Å": {"Cu–As": 2.46, "U–As": 2.83, "Ba–As": 3.3}, "neighbours": {"Ba": "7 As at 3.30 to 3.52 Å and 3 Cu (1 at 3.53 and 2 at 3.54 Å) [1 more As at 4.22 Å]", "U": "6 As (4 at 2.83 and 2 at 2.86 Å) [UAs₆ octahedron, angles 86 to 94°]", "Cu": "4 As (2 at 2.46 and 2 at 2.48 Å) and 2 Cu at 2.92 Å [CuAs₄ tetrahedron, angles 107 to 114°]", "As1": "3 Cu (2 at 2.46 and 1 at 2.48 Å), 1 U at 2.86 Å and 3 Ba (2 at 3.30 and 1 at 3.52 Å)", "As2": "1 Cu at 2.48 Å, 2 U at 2.83 Å and 4 Ba (2 at 3.33 and 2 at 3.49 Å)"}, "shortest_distances_of_other_pairs_Å": {"U–Cu": 3.46, "Ba–Ba": 3.93}, "lowest_mixture_of_other_formulas": [{"formula": "BaCuAs", "space_group": "P6_3/mmc", "share_of_atoms": 0.381, "formation_energy_eV_per_atom": -0.912, "structure_is_from": "the Materials Project"}, {"formula": "Ba2Cu3As4", "space_group": "Ibam", "share_of_atoms": 0.286, "formation_energy_eV_per_atom": -0.704, "structure_is_by_analogy": true}, {"formula": "U3As4", "space_group": "I-43d", "share_of_atoms": 0.259, "formation_energy_eV_per_atom": -1.047, "structure_is_from": "the Materials Project"}, {"formula": "Ba3As4", "space_group": "Fdd2", "share_of_atoms": 0.074, "formation_energy_eV_per_atom": -1.213, "structure_is_by_analogy": true}], "energy_above_that_mixture_meV_per_atom": 2}, "structure": {"cell": {"a": 15.205, "b": 4.13, "c": 7.537, "beta": 109.76}, "sites": [["Ba", "4i", 0.1372, 0, 0.5797], ["U", "2a", 0, 0, 0], ["Cu", "4i", 0.3203, 0, 0.0178], ["As", "4i", 0.1988, 0, 0.1694], ["As", "4i", 0.4832, 0, 0.2425]], "relaxed_in": "r²SCAN+rVV10", "before_relaxation": {"source": "a calculated one from the Alexandria database", "space_group": "C2/m", "cell": {"a": 15.145, "b": 4.254, "c": 7.44, "beta": 109.37}, "sites": [["Ba", "4i", 0.1413, 0, 0.5943], ["U", "2a", 0, 0, 0], ["Cu", "4i", 0.3312, 0, 0.0182], ["As", "4i", 0.1948, 0, 0.1626], ["As", "4i", 0.4925, 0, 0.2431]]}}, "notes_on_the_results": {"notes": ["Through its 7 As, Ba shares faces with 3 Ba and 1 U, edges with 4 Ba, 1 U and 3 Cu, and corners with 6 U and 7 Cu. Through its 6 As, U shares faces with 2 Ba, edges with 2 Ba, 2 U and 4 Cu, and corners with 12 Ba and 2 Cu. Through its 4 As, Cu shares edges with 3 Ba, 2 U and 2 Cu, and corners with 7 Ba, 1 U and 2 Cu (Cu–As–Cu 114°).", "The formation energy is relative to bcc Ba, α-U, fcc Cu and grey As."]}, "run_times": {"relaxation_and_ground_state": ["The learned potential PET-OMat, first guess at the structure, which DFT may not use (9 atoms): 12 s on 4 vCPUs (AMD EPYC).", "r²SCAN+rVV10 single point, 2 runs (9 atoms): 9 s (160 k-points, light settings) and 13 s (48 k-points, spin-polarised) on 4 vCPUs (AMD EPYC).", "r²SCAN+rVV10 single point, 12 runs (spin-polarised): from 6 s (9 atoms, 160 k-points, light settings) to 59 s (18 atoms, 216 k-points) on 16 vCPUs (AMD EPYC), summing to 4.7 min.", "r²SCAN+rVV10 relaxation, 4 runs (spin-polarised): from 3.0 min (9 atoms, 200 k-points, 10 steps) to 8.4 min (18 atoms, 120 k-points, 6 steps) on 16 vCPUs (AMD EPYC), summing to 24 min.", "r²SCAN+rVV10 single point with band energies (18 atoms, 216 k-points, bands at 260 k-points, spin-polarised): 77 s on 16 vCPUs (AMD EPYC).", "r²SCAN+rVV10 single point with density of states (18 atoms, 48 k-points, 384-point k-mesh for the density of states, spin-polarised): 36 s on 16 vCPUs (AMD EPYC).", "r²SCAN+rVV10+SOC single point with density of states (18 atoms, 48 k-points, 384-point k-mesh for the density of states): 3.1 min on 16 vCPUs (AMD EPYC).", "Together these used 9.1 vCPU-hours."]}}